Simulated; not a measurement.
{"property": "adsorption energy", "adsorbate": "Cl", "adsorbate_name": "chlorine atom", "adsorbate_formula": "Cl", "surface": "bare Cu(100)", "series": ["Adsorption of single atoms on bare Cu(100), changing the element", "Adsorption of Cl on bare Cu, changing the face"], "definition": "The energy of the slab with one adsorbate, less those of the relaxed clean slab and the free adsorbate, so that a negative one means binding. It has no zero-point, thermal or spin–orbit term.", "method": "Plane-wave PAW DFT, with a dipole correction and Gaussian smearing of 0.2 eV, extrapolated to none. r²SCAN+rVV10 relaxed the slabs at a cutoff of 570 eV with a shifted 2×2 mesh, and their energies are single points with a shifted 4×4 mesh. rev-vdW-DF2, vdW-DF2 and RPBE each relaxed the lowest structure and its references again, with no search of its own (so a looser form may be lower in it) and with the slab scaled to its own lattice, at 510 eV (570 for vdW-DF2). The free adsorbate is in a box, at Γ with 0.01 eV of smearing. The DFT code's cutoffs are the middle of a smooth edge, and its single points have its search for lower electronic states. The slab's runs have no spin, and that with the adsorbate was tested for a magnetic state.", "slab": "The slab was cut from the bulk crystal, with 4 atomic layers. The lowest 2 are held at the bulk's places. Its cell has 64 Cu, and one adsorbate on one side, which is 0.99 per nm².", "search": "The learned potential PET-MAD with D3 and another learned potential proposed poses from 128 starts and 8 further moves. DFT took a few steps in 3 trials, and went on to relax 2. The search didn't look for reactions with the surface or for sites beneath it, which may lie lower. Starts were put in contact, so a barrier may lie between the gas and a structure here.", "known_errors": "Against 21 measured energies of atoms, CH₃, CO and NO on late transition metals, most at a higher coverage than ours, r²SCAN+rVV10 failed our check. It missed them by 0.55 eV on average (23% of their mean), always binding too strongly, and changes between like cases by 0.14 eV (38%). The other methods' errors in the energies were 20% in rev-vdW-DF2, 8% in vdW-DF2 and 8% in RPBE. For CO and NO alone r²SCAN+rVV10's error was 51%, and it put CO on another site on 4 of 5 metals where it is measured on top. None of those adsorbates had Cl. Against the RPA on its own structures, on Cu, Ru, Mo and TiN, r²SCAN+rVV10 bound molecules more strongly by 0.42 eV on average (44%, in 38 cases), and atoms and radicals by 0.45 eV (12%, in 17). rev-vdW-DF2 did so by 21% and 13%. In 70 random cases, two searches that were at least as thorough as this one differed by over 0.05 eV in five (by up to 1.2 eV, or about 50%), and in a sixth only one of them found a minimum with the molecule whole. So a lower structure is missed in a few per cent or more. In 25 cases, 1.3 to 2 times the area moved the energy by 0.02 eV on average (1%), and 0.19 at most. On ten metallic faces two more held layers moved CO's and O's energies by 0.06 eV on average (2%), and by 0.13 at most.", "adsorption_energy_eV": {"r²SCAN+rVV10": -3.86, "rev-vdW-DF2": -3.57, "vdW-DF2": -3.04, "RPBE": -3.09}, "the_same_from_half_of_Cl2_eV": {"r²SCAN+rVV10": -2.55, "rev-vdW-DF2": -2.16, "vdW-DF2": -1.9, "RPBE": -1.8}, "in_r²SCAN+rVV10": {"geometry": {"about": "A bond here is a distance within 0.4 Å of the sum of two covalent radii, or 0.3 Å with H.", "binding": "It is bonded to 4 Cu of the surface.", "bonds_to_the_surface": {"adsorbate Cl to surface Cu": {"ang": [2.45, 2.45, 2.45, 2.46], "bond_index_ICOBI": [0.12, 0.12, 0.12, 0.12]}}, "height_of_its_lowest_Cl_over_the_outermost_Cu_ang": 1.68, "largest_move_in_the_slab_but_for_H_ang": {"Cu": 0.07}, "shortest_distance_to_its_periodic_images_ang": 10.07}, "parts_of_the_energy_eV": {"straining_the_slab": 0.07, "joining_the_two_in_those_shapes": -3.93}, "rVV10's_term_within_the_whole_eV": -0.17, "bader_charges_e": {"net_on_the_adsorbate's_atoms": -0.57, "at_its_closest_bonds_before_and_after": {"surface Cu": [-0.02, 0.13]}}, "work_function_clean_and_covered_eV": [4.66, 4.71], "d_band_centre_of_the_clean_site_from_the_fermi_level_eV": {"Cu": -2.5}, "moments_muB": {"free_adsorbate": 1.0, "clean_slab": 0.0, "slab_with_the_adsorbate": 0.0, "of_which_on_the_adsorbate_by_hirshfeld": 0.0}, "vibrations": {"about": "Harmonic and unscaled. The slab is fixed but for atoms bonded to the adsorbate (unless 6.5 or more times as heavy as their partner), so some modes are partly the slab's. The zero-point change is with all of it fixed. The adsorbed list has only modes with over 12% of their kinetic energy on the adsorbate. Modes against the surface are rough, and those under 100 cm⁻¹ aren't listed.", "adsorbed_per_cm": [236], "change_of_zero_point_energy_on_adsorption_eV": 0.02}, "structure": {"about": "In Å, from the slab's nearest atom, with z along the outward normal.", "cell_ang": [[10.07, 0.0, 0.0], [0.0, 10.07, 0.0], [0.0, 0.0, 22.0]], "adsorbate": ["Cl 1.29 1.29 1.63"], "nearest_atoms_of_the_slab": ["Cu 0.00 0.00 0.00", "Cu 0.00 2.58 0.00", "Cu 2.58 2.58 0.00", "Cu 2.58 0.00 0.00", "Cu 1.29 1.29 -1.81", "Cu -1.21 1.29 -1.78", "Cu 1.29 -1.21 -1.78", "Cu 1.29 3.79 -1.78", "Cu 3.79 1.29 -1.78", "Cu -2.50 0.03 -0.06"]}}, "as_the_other_functionals_relaxed_it": {"rev-vdW-DF2": {"lattice_longer_by_percent": 1.3, "bond_from_its_Cl_to_Cu_ang": 2.48}, "vdW-DF2": {"lattice_longer_by_percent": 5.4, "bond_from_its_Cl_to_Cu_ang": 2.62}, "RPBE": {"lattice_longer_by_percent": 3.2, "bond_from_its_Cl_to_Cu_ang": 2.55}}, "orbital_levels_from_the_vacuum_eV": {"about": "An empty level within 1.2 eV of the vacuum is left out.", "r²SCAN+rVV10": {"free_adsorbate": {"highest_filled": -8.41, "lowest_empty": -7.13}}}, "runs_below": "They are those on the slab with its adsorbate, and any that ran out of memory. The references' had like inputs, and are left out with their warnings. The first steps were stopped after six on purpose, which the DFT code can call a failure.", "run_times": ["relaxations with a learned potential, and not DFT (65 atoms): 6 s on one shared H100.", "search for poses with the learned potential PET-MAD-S 1.6.0 and D3 (65 atoms): 380 s on 16 vCPUs (AMD EPYC).", "r²SCAN+rVV10 first steps from several poses in the DFT code (65 atoms): 431 s on 8 vCPUs (AMD EPYC).", "r²SCAN+rVV10 relaxation (65 atoms): 103 s on 8 vCPUs (AMD EPYC).", "r²SCAN+rVV10 forces at displaced structures, for vibrations, in the DFT code (65 atoms): 1,907 s on 8 vCPUs (AMD EPYC).", "r²SCAN+rVV10 single point (65 atoms): 582 s on 16 vCPUs (AMD EPYC).", "rev-vdW-DF2 relaxation (65 atoms): 106 s on 8 vCPUs (AMD EPYC).", "rev-vdW-DF2 single point (65 atoms): 41 s on 16 vCPUs (AMD EPYC).", "vdW-DF2 relaxation (65 atoms): 119 s on 8 vCPUs (AMD EPYC).", "vdW-DF2 single point (65 atoms): 96 s on 16 vCPUs (AMD EPYC).", "RPBE relaxation (65 atoms): 90 s on 8 vCPUs (AMD EPYC).", "RPBE single point (65 atoms): 53 s on 16 vCPUs (AMD EPYC)."]}